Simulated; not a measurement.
{"formula": "Co2PdNb4Se12", "space_group": "C2/m", "property": "relaxed structure and formation energy", "method": {"name": "r²SCAN+rVV10", "program": "dft", "known_error": "On layered crystals in our tests, it missed measured formation enthalpies by 0.08 eV per atom and volumes by 1.9% on average. Its competing phases and elements may have used any of our builds. Put on one zero, their energies agreed within 0.13 meV per atom in nine of ten, but about one magnetic run in fifty ended in another state."}, "notes": ["The hull is built from a list of measured and predicted phases of these elements, in the same method. Most of those were relaxed by a learned potential and then loosely by DFT, which in a few left the potential's cell as it was.", "In our tests the cohesive energies of 22 transition metals missed by 0.4 eV per atom on average, and a compound carries its elements' errors in proportion.", "A label such as Nb1 counts that element's sites, in the structure's order.", "Our list of phases has no other structure of this formula, so none was compared."], "caution": "Some of these results are doubtful; see the notes after them.", "structure": {"cell": {"a": 13.027, "b": 3.409, "c": 19.236, "beta": 108.44}, "sites": [["Co", "4i", 0.2287, 0, 0.2828], ["Pd", "2a", 0, 0, 0], ["Nb", "4i", 0.2579, 0, 0.5947], ["Nb", "4i", 0.3784, 0, 0.8503], ["Se", "4i", 0.0369, 0, 0.8831], ["Se", "4i", 0.1284, 0, 0.453], ["Se", "4i", 0.1926, 0, 0.0733], ["Se", "4i", 0.1868, 0, 0.7648], ["Se", "4i", 0.378, 0, 0.3902], ["Se", "4i", 0.4019, 0, 0.7193]], "relaxed_in": "r²SCAN+rVV10", "before_relaxation": {"source": "a calculated one from the Materials Project", "space_group": "C2/m", "cell": {"a": 13.4, "b": 3.436, "c": 19.374, "beta": 108.16}, "sites": [["Co", "4i", 0.2276, 0, 0.2831], ["Pd", "2a", 0, 0, 0], ["Nb", "4i", 0.2566, 0, 0.5953], ["Nb", "4i", 0.3796, 0, 0.8511], ["Se", "4i", 0.0348, 0, 0.8816], ["Se", "4i", 0.1303, 0, 0.4542], ["Se", "4i", 0.1902, 0, 0.0725], ["Se", "4i", 0.1905, 0, 0.7668], ["Se", "4i", 0.3768, 0, 0.3874], ["Se", "4i", 0.4002, 0, 0.7189]]}}, "values": {"formation_energy_eV_per_atom": -0.794, "energy_above_hull_meV_per_atom": 0, "cohesive_energy_eV_per_atom": 4.69, "band_gap_eV": 0.0, "states_at_fermi_level_per_eV_per_atom": 0.1, "unenhanced_sommerfeld_coefficient_mJ_per_K2_per_mol_of_atoms": 0.24, "density_g_per_cm3": 6.32, "volume_Å3_per_atom": 21.33, "magnetic_order": "none", "dimensions_of_bonding": 2, "is_polar": false, "nearest_neighbours_Å": {"Co–Se": 2.35, "Pd–Se": 2.44, "Nb–Se": 2.52}, "neighbours": {"Co": "5 Se (1 at 2.35, 2 at 2.37 and 2 at 2.40 Å) and 4 Nb (2 at 2.87 and 2 at 3.02 Å) [distorted CoSe₅ square pyramid]", "Pd": "4 Se (2 at 2.44 and 2 at 2.46 Å) and 4 Nb at 3.29 Å [PdSe₄ square, angles 86 to 94°]", "Nb1": "6 Se at 2.53 to 2.71 Å, 2 Co at 2.87 Å and 2 Nb at 3.41 Å [NbSe₆ octahedron, angles 82 to 103°]", "Nb2": "6 Se (1 at 2.52, 4 at 2.60 and 1 at 2.63 Å), 2 Co at 3.02 Å, 2 Pd at 3.29 Å and 2 Nb at 3.41 Å [NbSe₆ trigonal prism]", "Se1 and Se3": "1 Pd at 2.44 to 2.46 Å and 2 Nb at 2.60 Å", "Se2": "3 Nb (2 at 2.61 and 1 at 2.71 Å)", "Se4": "2 Co at 2.37 Å and 1 Nb at 2.52 Å", "Se5": "1 Co at 2.35 Å and 2 Nb at 2.54 Å", "Se6": "2 Co at 2.40 Å and 2 Nb at 2.53 and 2.63 Å"}, "shortest_distances_of_other_pairs_Å": {"Co–Co": 3.41, "Pd–Pd": 3.41}, "lowest_mixture_of_other_formulas": [{"formula": "CoNb4Se8", "space_group": "P6_3/mmc", "share_of_atoms": 0.456, "formation_energy_eV_per_atom": -0.971, "structure_is_from": "the Materials Project"}, {"formula": "Nb2Pd3Se8", "space_group": "Pbam", "share_of_atoms": 0.228, "formation_energy_eV_per_atom": -0.716, "structure_is_from": "the Materials Project"}, {"formula": "CoSe2", "space_group": "Pnnm", "share_of_atoms": 0.21, "formation_energy_eV_per_atom": -0.363, "structure_is_from": "the Materials Project"}, {"formula": "NbSe2", "space_group": "P6_3/mmc", "share_of_atoms": 0.105, "formation_energy_eV_per_atom": -1.009, "structure_is_from": "the Materials Project"}], "energy_above_that_mixture_meV_per_atom": -6}, "notes_on_the_results": {"notes": ["DFT reaches this structure both by itself and after a learned potential has taken the relaxation's first steps. No distortion of lower symmetry was looked for, except any that an order of spins or orbitals brings, so the crystal may be unstable against one.", "The states at the Fermi level are averaged over about 0.1 eV. Its bands overlap so little that this average may be what gives it most of them, so they and the Sommerfeld coefficient are only rough.", "Through its 5 Se, Co shares edges with 2 Co and 4 Nb. Through its 4 Se, Pd shares edges with 4 Nb. Through its 6 Se, Nb1 shares edges with 2 Co and 4 Nb, and a corner with 1 Nb (Nb–Se–Nb 129°). Through its 6 Se, Nb2 shares edges with 2 Co, 2 Pd and 2 Nb, and a corner with 1 Nb (Nb–Se–Nb 129°).", "The strongest bonds, judged by their lengths, form layers, and the shortest contact between those is Se–Se at 3.44 Å.", "The formation energy is relative to ferromagnetic fcc Co (lower in r²SCAN+rVV10 than its usual form), fcc Pd (ferromagnetic in r²SCAN+rVV10, unlike the real metal; the moments lower that metal by about 10 meV per Pd atom), bcc Nb and trigonal Se.", "No lower state came from starting with parallel or opposed spins.", "It has no gap, as the valence and conduction bands overlap, by at least 0.07 eV.", "Its bands, in r²SCAN+rVV10, touch or overlap only slightly, and that functional can close a real gap."]}, "run_times": {"relaxation_and_ground_state": ["r²SCAN+rVV10 single point, 16 runs: from 11 s (19 atoms, 108 k-points, light settings) to 1.7 min (38 atoms, 48 k-points, spin-polarised, light settings) on 16 vCPUs (AMD EPYC), summing to 10 min.", "r²SCAN+rVV10 relaxation, 5 runs (19 atoms): from 18 s (40 k-points, 6 steps) to 52 s (96 k-points, 10 steps) on 16 vCPUs (AMD EPYC), summing to 2.6 min.", "r²SCAN+rVV10 single point with band energies, 3 runs (19 atoms, 144 k-points): from 20 s (bands at 22 k-points) to 41 s (bands at 177 k-points) on 16 vCPUs (AMD EPYC), summing to 82 s.", "Together these used 3.8 vCPU-hours."]}}